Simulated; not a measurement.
{"formula": "Tl2PuTa3O12", "space_group": "R-3m", "property": "electric field gradients and quadrupole couplings", "method": {"name": "r²SCAN+U (U = 1 eV on Pu)", "program": "dft", "known_error": "In our tests on 74 crystals, none a known magnet or with a U, 83 quadrupole couplings lay typically 10% from the measured ones, but small ones can be far off, and in four salts with nearly degenerate d orbitals Fe's Mössbauer splittings were mostly 1.6 to 3 times too large."}, "notes": ["The gradients are for atoms at rest. Vzz is the tensor's principal value of largest size. A coupling is the size of eQVzz/h, for the isotope's tabulated quadrupole moment Q (Stone, IAEA, INDC(NDS)-0833, 2021). A site's number counts its element's sites in the structure's order.", "Spin–orbit coupling is left out, which can move the gradients at and beside Tl, Pu and Ta. In our tests it moved some heavy elements' by next to nothing, and Bi's in Bi₂Se₃ by over half.", "We haven't compared a gradient at Tl with measurement, so the known error doesn't cover it.", "The gradients are those of the magnetic state, whose order, uneven filling of the orbitals or slight distortion can give a site a gradient or an asymmetry that the structure's symmetry forbids. Where it makes a site's atoms differ, the largest is given. An NQR line leaves out the hyperfine field of that order, which would split it.", "The remaining notes are on the crystal's structure and ground state.", "With spin–orbit coupling a gap in r²SCAN+U is usually too narrow, so it needn't be nearer the real one than the gap without.", "r²SCAN+U can choose the wrong magnetic order, or give one to a crystal that really has none."], "caution": "Some of these results are doubtful; see the notes after them.", "structure": {"cell": {"a": 7.373, "c": 18.655}, "sites": [["Tl", "6c", 0, 0, 0.4031], ["Pu", "3a", 0, 0, 0], ["Ta", "9d", 0.5, 0, 0.5], ["O", "18h", 0.1266, 0.8734, 0.1857], ["O", "18h", 0.1271, 0.8729, 0.9379]], "relaxed_in": "r²SCAN+U (U = 1 eV on Pu)", "starting_structure": "a calculated one from the Alexandria database"}, "values": {"sites": {"Tl": {"Vzz_1e21_V_per_m2": 2.87, "asymmetry": 0.0}, "Pu": {"Vzz_1e21_V_per_m2": null}, "Ta": {"Vzz_1e21_V_per_m2": 29.1, "asymmetry": 0.1, "isotope": "181Ta", "quadrupole_coupling_size_MHz": 2234, "highest_NQR_line_MHz": 478}, "O1": {"Vzz_1e21_V_per_m2": -1.27, "asymmetry": 0.86, "Vzz_axis": "at 78° to its shortest bond (to Ta)", "isotope": "17O", "quadrupole_coupling_size_MHz": 0.786, "highest_NQR_line_MHz": 0.213}, "O2": {"Vzz_1e21_V_per_m2": 5.3, "asymmetry": 0.04, "Vzz_axis": "towards a neighbouring Pu", "isotope": "17O", "quadrupole_coupling_size_MHz": 3.28, "highest_NQR_line_MHz": 0.985}}}, "ground_state": {"method": "r²SCAN+U", "program": "dft", "energy_above_hull_meV_per_atom": 142, "magnetic_order": "antiferromagnetic"}, "notes_on_the_results": {"notes": ["In 10²¹ V/m², Vzz comes out as +7.38 (asymmetry 0.00) at Pu. That isn't given as a value, since the f shell may be partly filled, and this calculation can't be relied on for which of its orbitals are filled.", "By Löwdin's projections, O1's p orbital along the axis of Vzz holds 1.68 electrons, and the two across it 1.64 each on average; O2's p orbital along the axis of Vzz holds 1.48 electrons, and the two across it 1.63 each on average. These counts move charge from anions to cations, so they compare only between sites with like neighbours, and to about 0.03 electron. In our tests an imbalance of under 0.2 electron followed the gradient poorly.", "Where the asymmetry is near 1, Vzz's sign and axis say little.", "The remaining notes are on the crystal's structure and ground state.", "The ground state's moments on plutonium are the spins alone, without the orbital moments that spin–orbit coupling brings. The real moments on plutonium, and their order, may be quite different, or they may vanish.", "The electrons with a U may settle in several states, and this is the lowest that a search found in this cell.", "The ground state's band edges weren't searched for again with spin–orbit coupling, so its gap with that may be too wide."]}, "run_times": {"this_property": ["r²SCAN+U single point with electric field gradients (36 atoms, 64 k-points, spin-polarised): 37 s on 16 vCPUs (Intel Xeon).", "r²SCAN+U single point (36 atoms, 64 k-points, spin-polarised): 54 s on 16 vCPUs (Intel Xeon).", "Together these used 24 vCPU-minutes."]}}